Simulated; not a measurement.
{"formula": "Rb2ZnH4", "space_group": "Pnma", "property": "point defect", "of": {"defect": "Li on Zn's site"}, "method": {"name": "HSE06 supercell at one k-point, with the atoms held where r²SCAN left them after a search in PBEsol, and corrected for its size", "program": "VASP 6.6.1, with our DFT code for the band gap and the permittivities, and pydefect 0.10.1 for the correction"}, "notes": ["Charges from +1 to −1 were calculated, in a supercell of 56 atoms whose images lie 10.1 Å apart. There, at one mean-value k-point, away from Γ, VASP relaxed ten defect structures with PBEsol, and then, with r²SCAN, the best at each charge that the defect held. A relaxation stops, often at its first step in the second functional, once it is predicted to gain under 4 meV more in the first or 8 meV in the second, and that gain is counted. One that runs out of steps may have up to 50 meV left. The size correction (after Kumagai and Oba) uses a static permittivity of 6.5 to 7.2 by axis.", "This Li has no valence electron left to give once the defect's charge is −1, so at +1 the further holes are on the host's atoms. Only the nearest neighbours are listed, so longer bonds may be left out.", "The remaining notes are on the crystal's structure and ground state.", "The gap in r²SCAN is typically 20 to 30% too narrow, by our tests."], "caution": "Some of these results are doubtful; see the notes after them.", "structure": {"cell": {"a": 8.142, "b": 5.997, "c": 10.55}, "sites": [["Rb", "4c", 0.0172, 0.25, 0.185], ["Rb", "4c", 0.3407, 0.25, 0.9045], ["Zn", "4c", 0.2578, 0.25, 0.5825], ["H", "4c", 0.1949, 0.25, 0.4337], ["H", "4c", 0.459, 0.25, 0.5937], ["H", "8d", 0.1835, 0.0261, 0.652]], "relaxed_in": "r²SCAN", "starting_structure": "a calculated one from the Materials Project"}, "values": {"host_band_gap_eV": 5.19, "stable_charges": [1, -1], "transition_levels": [{"charges": "+1/-1", "above_valence_band_eV": 2.82, "below_conduction_band_eV": 2.38}]}, "ground_state": {"method": "r²SCAN", "program": "our DFT code", "energy_above_hull_meV_per_atom": 0, "magnetic_order": "none"}, "notes_on_the_results": {"notes": ["VASP then ran HSE06 on three of the defect's structures and on the perfect cell, with the atoms held. Those are the states that were stable in r²SCAN or might become so, and the hybrid hasn't tested any other charge. The valence-band top is the perfect cell's highest level, moved by r²SCAN's step from its k-point to the true top, and the gap of 5.2 eV is HSE06's by our DFT code.", "As the Fermi level rises through the gap, the defect's charge goes from +1 to −1. (+1/−1) lies 2.82 eV above the valence-band top and 2.38 eV below the conduction-band bottom. It takes more than one electron at once (negative U), and there the charge 0 lies 0.53 eV higher.", "Counting from the valence-band top, the study from r²SCAN's energies, in the same gap, has (+1/−1) at 2.71 eV.", "At a charge of −1, it has 4 H at 1.84 Å, where Zn had 4 H at 1.65 Å. At a charge of +1, it has 3 H at 1.68 to 2.00 Å, where Zn had 4 H at 1.65 Å (of which 1 H is now 2.15 Å away), and one H atom has moved 2.8 Å off its site, and two H have formed a bond of 0.78 Å.", "At a charge of +1, HSE06 leaves a force of 0.8 eV/Å, net of any in the perfect cell, on an atom, so that state might gain up to some tenths of an eV by relaxing.", "HSE06 often makes so wide a gap too narrow, by a few tenths of an eV or, in the widest, by over 2 eV, so levels may lie further from one edge or both than is given, and one just inside the true gap may be missed."], "on_the_method": {"known_error": "Only two deep acceptors' levels were checked, which were 0.06 and 0.13 eV deeper than measured."}}, "run_times": {"this_property": ["Our DFT code, r²SCAN single point (28 atoms, 24 k-points): 13 s on 4 vCPUs (AMD EPYC).", "Our DFT code, HSE06 single point with band energies (28 atoms, 18 k-points, bands at 4 k-points): 2.6 min on 16 vCPUs (AMD EPYC).", "Our DFT code, r²SCAN single point with band energies (28 atoms, 54 k-points, bands at 4 k-points): 7 s on 16 vCPUs (AMD EPYC).", "Our DFT code, r²SCAN DFPT Γ-point phonons, permittivity and Born charges with their ground state (28 atoms, 24 k-points, further k-points of its own for the field's response): 58 s on 16 vCPUs (AMD EPYC).", "pydefect, finite-size charge corrections, 11 runs: 2 s each on 4 vCPUs, summing to 22 s.", "Its runs, timed or not, include those on the perfect crystal, and the semilocal search for the defect's structures."]}}